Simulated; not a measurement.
{"formula": "KCu2HfBr8", "space_group": "P-1", "property": "magnetic ordering temperature, exchange couplings and magnons", "method": {"name": "r²SCAN+U+rVV10 (U = 3 eV on Cu) fit to collinear orders' energies, with a classical Monte Carlo", "program": "The DFT code and UppASD 6.0.2", "known_error": "Our tests had too few crystals with such spins to give its error."}, "notes": ["These values belong to the calculated collinear order, which may well not be the real one, and another order would have others.", "The couplings are from the energies of collinear orders, with the relaxed crystal held. 16 runs were made, in cells of up to 24 atoms. The k-meshes have 32 to 60 points.", "This fit gave KCuF₃ five times its measured temperature, so with spins on Cu its temperatures may be far too high.", "The model leaves out anisotropy, which can hold a collinear order against a small gain.", "The Curie–Weiss temperature is much rougher than an ordering temperature, and can have the wrong sign where couplings compete.", "A coupling's neighbours are the number of such pairs that an atom of its first site has, on average.", "With the same couplings, quantum spins S would have mean-field and Curie–Weiss temperatures (S + 1)/S times as large as these classical ones.", "With a U the couplings and magnons may still be too strong. Classical spins order too low, which can hide that in the temperature.", "The values leave out spin–orbit coupling.", "The remaining notes are on the crystal's structure and ground state.", "r²SCAN+U+rVV10 can choose the wrong magnetic order, or give one to a crystal that really has none."], "caution": "The crystal's structure or ground state is in some doubt; see the notes after the results.", "structure": {"cell": {"a": 6.465, "b": 6.82, "c": 8.835, "alpha": 69.79, "beta": 80.19, "gamma": 81.05}, "sites": [["K", "1a", 0, 0, 0], ["Cu", "2i", 0.5244, 0.4776, 0.1817], ["Hf", "1g", 0, 0.5, 0.5], ["Br", "2i", 0.0902, 0.5058, 0.7806], ["Br", "2i", 0.1442, 0.8554, 0.3545], ["Br", "2i", 0.3725, 0.2964, 0.4524], ["Br", "2i", 0.489, 0.7782, 0.9501]], "relaxed_in": "r²SCAN+U+rVV10 (U = 3 eV on Cu)", "starting_structure": "a calculated one from the Alexandria database"}, "values": {"neel_temperature_K": null, "mean_field_temperature_K": null, "curie_weiss_temperature_K": 138, "model_keeps_the_order": false, "magnon_bandwidth_meV": null, "mean_spins_with_what_they_induce_μB": {"Cu": 0.5}, "chief_couplings": [{"pair": "Cu–Cu", "distance_Å": 3.18, "neighbours": 1, "spins": "parallel", "J_meV": 44.5}, {"pair": "Cu–Cu", "distance_Å": 5.69, "neighbours": 1, "spins": "parallel", "J_meV": 0.33}, {"pair": "Cu–Cu", "distance_Å": 6.46, "neighbours": 2, "spins": "parallel", "J_meV": -0.23}, {"pair": "Cu–Cu", "distance_Å": 6.71, "neighbours": 1, "spins": "opposed", "J_meV": 1.3}, {"pair": "Cu–Cu", "distance_Å": 6.82, "neighbours": 2, "spins": "opposed", "J_meV": -5.0}]}, "ground_state": {"method": "r²SCAN+U+rVV10", "program": "dft", "energy_above_hull_meV_per_atom": 50, "magnetic_order": "antiferromagnetic"}, "notes_on_the_results": {"notes": ["They are fitted to E = −Σ J e·e over pairs of unit vectors, so a positive J favours parallel spins. There are 7 couplings, out to 7.0 Å, which take in those of longer bonds. Of the couplings, 2 are too small to tell from none, and taken as none. The fit misses the energies by 0.18 meV per spin, where those energies span 55 meV per spin.", "All of one atom's couplings add up to: Cu +53.2 meV. In such a sum each counts as positive where it favours this order. In the model, parallel spins lie 8.8 meV per spin above this order, with the structure held.", "Cooled in UppASD, the model ends in another collinear order, 0.46 meV per spin below this order. That gain is 1.7% of the cooled state's energy. In that state the Cu–Cu pairs at 6.46 Å that are parallel in this order have a mean cosine of −1.00.", "In a classical Monte Carlo (UppASD) the cooled state orders at 27 K, against 209 K in mean field. Since that state isn't the collinear order that was calculated, neither of its temperatures is given as a value.", "The remaining notes are on the crystal's structure and ground state.", "Where a spin is spread over several atoms, as here, the gap in r²SCAN+U+rVV10 was mostly from a tenth to nearly all of HSE06's in our tests."]}, "run_times": {"this_property": ["r²SCAN+U+rVV10 single point, 16 runs (spin-polarised): from 17 s (12 atoms, 60 k-points) to 88 s (24 atoms, 32 k-points) on 16 vCPUs, summing to 11 min.", "UppASD, classical Heisenberg Monte Carlo temperature scan with the model's ground state (4 spins and 14 couplings per cell, supercells of some thousands of spins): 15 s on 16 vCPUs (Intel Xeon).", "Together these used 2.9 vCPU-hours."]}}